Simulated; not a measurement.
{"molecule": "WF2(NH2)", "what": "How amidodifluorotungsten ionises, takes up an electron and breaks into ions, in the gas", "formula": "H2F2NW", "ligands": {"NH2": "amido"}, "about": "Each species is calculated as one molecule in vacuum, in its lowest form found. Molecules are chosen to fill series, and some have never been made.", "series": ["The ions of MF2(NH2), in the gas", "The ions of WF2X, in the gas", "The ions of WFₙ(NH2), in the gas", "The ions of WF₃₋ₙ(NH2)ₙ, in the gas", "Ions by the loss of F from MF2(NH2), in the gas", "Ions by the loss of F from WF2X, in the gas", "Ions by the loss of F from WFₙ(NH2), in the gas", "Ions by the loss of NH2 from MF2(NH2), in the gas", "Ions by the loss of X from WF2X, in the gas", "Ions by the loss of NH2 from WFₙ(NH2), in the gas"], "method": {"program": "PySCF 2.15.1, with density fitting. Our own code converges most of its orbitals, by direct minimisation, moves the atoms, and does some of its sums in a faster order.", "structures": "Relaxed in ωB97X-D3(BJ) and def2-TZVP (def2-SVP on C and H past 12 atoms), with core potentials beyond Kr, and with diffuse s and p functions for an anion. Differences of its forces gave the harmonic vibrations. Hirshfeld's charges and spins rest on spherical, spin-restricted Hartree–Fock atoms in their ground configurations, with fractional fillings.", "search": "A neutral's shapes, conformers and spins were searched with the learned potential OrbMol-v2, and then with DFT. Each ion was relaxed in its likely spins, first in def2-SVP, from the neutral's structure, from forms that the potential proposed and, with up to 8 atoms, from stretched and bent ones. It's the lowest form that any start reached, even if its bonds changed. Other isomers weren't searched for, and may lie lower.", "energies": "Differences of single points on those structures, with all electrons and scalar relativity (X2C), in x2c-TZVPPall with diffuse s, p and d functions (on H, x2c-TZVPall with a diffuse s). Each electronic state is the lowest found in ωB97X-D3(BJ), and the other methods start from it. Open shells are unrestricted, and so is a singlet where that was found to lower it. The main method is ωB97M-V, whose VV10 term is added after convergence, and B2GP-PLYP is a double hybrid. Each species has the spin that is lowest in ωB97M-V, unless all three other functionals put another lower. PBE0, and r²SCAN more so, tend to spread a hole or an extra electron too widely, which makes such ions too stable. An anion counts only if it holds its electron, in ωB97M-V and at its own structure, since the energy of one that doesn't depends on the basis.", "CCSD(T)": "On BHandHLYP's determinant of the same state, in x2c-QZVPPall with diffuse s to f functions (on H, x2c-TZVPPall with diffuse s and p). The empty orbitals are cut to the natural ones with fillings over about 10⁻⁴, and MP2 adds the rest. The valence is correlated, with the outer core of groups 1 to 12 and the filled d shell of groups 13 and 14. It isn't extrapolated to a complete basis.", "shared_terms": "Every method's value includes the same spin–orbit shift, from two-component X2C with Boettger's screening, in a split-valence basis, with 30% exact and 70% non-collinear Slater exchange, whose spin part is scaled where a transition metal's spin would otherwise change. In tests that scaling itself lowered a state by up to 0.14 eV (2% of an ionisation energy), and which states had it isn't recorded. The shift can also miss much of a degenerate level's lowering, which matters most in small radicals of heavy metals. Adiabatic values and thresholds are for 0 K, with the same unscaled zero-point energies. Vertical ones have none. An affinity is positive where the anion lies below the neutral.", "neutrals_whose_search_was_refined_in_PBE0-D3(BJ)_in_dft": ["WF2", "NH2"]}, "checks_against_measurements": ["On 24 measured vertical ionisation energies of transition metals' compounds (d⁰ and d¹⁰ halides and oxides, metallocenes and two carbonyls), ωB97M-V is off by a mean of 0.22 eV (2.3%), which passes the limit of 5% that was set beforehand, as do its trends. It had no case like this one, so this counts as unchecked.", "On 23 measured adiabatic ionisation energies of transition metals' compounds (small oxides, carbonyls, Cp compounds and three monofluorides), ωB97M-V is off by a mean of 0.22 eV (2.9%), which passes the limit of 5% that was set beforehand, as do its trends. It had no case like this one, so this counts as unchecked.", "On 36 measured adiabatic electron affinities of transition metals' compounds (mostly oxides and carbonyls, with only two halides), ωB97M-V is off by a mean of 0.20 eV (9.8%), which passes the limit of 12% that was set beforehand, as do its trends. It had no case like this one, so this counts as unchecked.", "On 14 measured vertical detachment energies (two thirds of them of metal halides' closed-shell anions), ωB97M-V is off by a mean of 0.13 eV (2.7%), but that is too few to judge. It gave no value for 1 more. Its mean signed error is -2.0%, and its largest is 0.22 eV. Its differences between related molecules are 17% off, and 5 of the 5 that are clearly not zero have the right sign. The other methods' mean errors are PBE0-D3(BJ) 11.1% on 14, r²SCAN-D4 15.0% on 14, B2GP-PLYP-D3(BJ) 5.4% on 14, CCSD(T) 1.2% on 14.", "On 16 measured thresholds of dissociative ionisation (of halomethanes, three hydrides and three carbonyls), ωB97M-V is off by a mean of 0.25 eV (2.1%), which passes the limit of 3% that was set beforehand, as do its trends. It had no case like this one, so this counts as unchecked.", "Vertical affinities and the other thresholds have no check of their own."], "check_of_the_search": "120 of these molecules, of up to 25 atoms, were drawn at random and calculated again from other starts, with twice the search. Of 63 main-group ones, 59 kept their ionisation energies and adiabatic affinity within 0.05 eV (about 0.5% of an ionisation energy), and in 1 a value changed by over 0.2 eV or only one search found the ion. Of 57 with a transition metal, 54 kept their ionisation energies and adiabatic affinity within 0.05 eV (about 0.5% of an ionisation energy), and in none a value changed by over 0.2 eV or only one search found the ion.", "check_in_a_second_code": "Psi4 1.11 repeated ωB97M-V's single points for 56 small molecules drawn at random, from its own first guess and with no search for the electronic state. Of 99 adiabatic ionisation energies and affinities, 88 agree within 0.02 eV (about 0.2% of an ionisation energy, or 1% of an affinity), and 9 differ by over 0.1 eV. In 8 of those Psi4's total energies are the higher, as they would be if it stopped in a higher state. The median difference is 0.3 meV. ", "doubts": ["Some of these results are doubtful; see the notes after them."], "ionisation": {"vertical_ionisation_energy": {"eV": {"ωB97M-V": 7.92, "PBE0-D3(BJ)": 7.73, "r²SCAN-D4": 7.69, "B2GP-PLYP-D3(BJ)": 7.82, "CCSD(T)": 7.87}, "agreement": "They agree on its sign, and span 0.23 eV (3% of ωB97M-V's).", "of_which_eV": {"spin–orbit": 0.1}}, "adiabatic_ionisation_energy": {"eV": {"ωB97M-V": 7.85, "PBE0-D3(BJ)": 7.64, "r²SCAN-D4": 7.62, "B2GP-PLYP-D3(BJ)": 7.76, "CCSD(T)": 7.83}, "agreement": "They agree on its sign, and span 0.23 eV (3% of ωB97M-V's).", "of_which_eV": {"zero-point": 0.01, "spin–orbit": 0.09}}, "the_ion's_relaxation_from_the_neutral's_structure_in_ωB97M-V_eV": -0.08, "the_orbital_that_is_emptied_in_ωB97M-V": {"percent_on": {"W 5d": 63, "W 6s": 35}, "rms_radius_Å": 1.5, "without_that_electron_it_is_a": "triplet"}}, "attachment": {"vertical_electron_affinity": {"eV": {"ωB97M-V": 0.4, "PBE0-D3(BJ)": 0.54, "r²SCAN-D4": 0.44, "B2GP-PLYP-D3(BJ)": 0.41, "CCSD(T)": 0.53}, "agreement": "They agree on its sign, and span 0.14 eV (35% of ωB97M-V's).", "of_which_eV": {"spin–orbit": -0.09}}, "adiabatic_electron_affinity": {"eV": {"ωB97M-V": 0.7, "PBE0-D3(BJ)": 0.76, "r²SCAN-D4": 0.68, "B2GP-PLYP-D3(BJ)": 0.73, "CCSD(T)": 0.85}, "agreement": "They agree on its sign, and span 0.17 eV (24% of ωB97M-V's).", "of_which_eV": {"zero-point": 0.04, "spin–orbit": -0.13}}, "anion's_vertical_detachment_energy": {"eV": {"ωB97M-V": 0.91, "PBE0-D3(BJ)": 0.79, "r²SCAN-D4": 0.81, "B2GP-PLYP-D3(BJ)": 0.92, "CCSD(T)": 1.0}, "agreement": "They agree on its sign, and span 0.21 eV (23% of ωB97M-V's).", "of_which_eV": {"spin–orbit": 0.01}}, "the_ion's_relaxation_from_the_neutral's_structure_in_ωB97M-V_eV": -0.31, "the_extra_electron's_orbital_in_the_relaxed_anion_in_ωB97M-V": {"percent_on": {"W 6s": 47, "W 5d": 44, "beyond the free atoms' filled and partly filled shells": 7}, "rms_radius_Å": 2.2, "without_that_electron_it_is_a": "quartet"}}, "breaking": {"a_threshold_is": "The least energy that an electron has to bring, for two parts at rest in their lowest forms. An ion can appear later than that, since no barrier or rate of breaking is calculated, and attachment happens only at the molecule's resonances, which aren't calculated either. A negative threshold means that the step gives out energy. To break a bond into neutrals or an ion pair, an electron usually has to excite the molecule first, which can take several eV more than the energy given. Only the breaks that are listed were calculated, and another, such as one within a ligand or the loss of H2 or HX, may need less.", "breaks": [{"parts": [{"species": "WF(NH2)", "name": "amidofluorotungsten", "spins": {"WF(NH2)": "triplet", "WF(NH2)⁺": "quartet", "WF(NH2)⁻": "quartet"}, "in_ωB97M-V_eV": {"adiabatic ionisation energy": 7.62, "adiabatic electron affinity": 0.79}}, {"species": "F", "name": "fluorine atom", "spins": {"F": "doublet", "F⁺": "triplet", "F⁻": "singlet"}, "in_ωB97M-V_eV": {"adiabatic ionisation energy": 17.43, "adiabatic electron affinity": 3.34}}], "thresholds": [{"bond dissociation energy at 0 K": "WF2(NH2) → WF(NH2) + F", "eV": {"ωB97M-V": 5.69, "PBE0-D3(BJ)": 5.76, "r²SCAN-D4": 6.16, "B2GP-PLYP-D3(BJ)": 5.77, "CCSD(T)": 5.74}, "agreement": "They agree on its sign, and span 0.47 eV (8% of ωB97M-V's).", "of_which_eV": {"zero-point": -0.1, "spin–orbit": -0.1}}, {"dissociative ionisation": "e⁻ + WF2(NH2) → WF(NH2)⁺ + F + 2 e⁻", "eV": {"ωB97M-V": 13.31, "PBE0-D3(BJ)": 13.0, "r²SCAN-D4": 13.19, "B2GP-PLYP-D3(BJ)": 13.24, "CCSD(T)": 13.21}, "agreement": "They agree on its sign, and span 0.31 eV (2% of ωB97M-V's).", "of_which_eV": {"zero-point": -0.06, "spin–orbit": 0.11}, "dissociation_energy_of_WF2(NH2)⁺_into_these_in_ωB97M-V_eV": 5.46}, {"dissociative ionisation": "e⁻ + WF2(NH2) → WF(NH2) + F⁺ + 2 e⁻", "eV": {"ωB97M-V": 23.12, "PBE0-D3(BJ)": 23.19, "r²SCAN-D4": 23.68, "B2GP-PLYP-D3(BJ)": 23.14, "CCSD(T)": 23.07}, "agreement": "They agree on its sign, and span 0.61 eV (3% of ωB97M-V's).", "of_which_eV": {"zero-point": -0.1, "spin–orbit": -0.1}, "dissociation_energy_of_WF2(NH2)⁺_into_these_in_ωB97M-V_eV": 15.27}, {"dissociative attachment": "e⁻ + WF2(NH2) → WF(NH2)⁻ + F", "eV": {"ωB97M-V": 4.9, "PBE0-D3(BJ)": 4.88, "r²SCAN-D4": 5.27, "B2GP-PLYP-D3(BJ)": 4.97, "CCSD(T)": 4.79}, "agreement": "They agree on its sign, and span 0.48 eV (10% of ωB97M-V's).", "of_which_eV": {"zero-point": -0.12, "spin–orbit": 0.15}, "dissociation_energy_of_WF2(NH2)⁻_into_these_in_ωB97M-V_eV": 5.61}, {"dissociative attachment": "e⁻ + WF2(NH2) → WF(NH2) + F⁻", "eV": {"ωB97M-V": 2.36, "PBE0-D3(BJ)": 2.54, "r²SCAN-D4": 2.87, "B2GP-PLYP-D3(BJ)": 2.42, "CCSD(T)": 2.4}, "agreement": "They agree on its sign, and span 0.51 eV (22% of ωB97M-V's).", "of_which_eV": {"zero-point": -0.1, "spin–orbit": -0.1}, "dissociation_energy_of_WF2(NH2)⁻_into_these_in_ωB97M-V_eV": 3.06}, {"ion pair": "e⁻ + WF2(NH2) → WF(NH2)⁺ + F⁻ + e⁻", "eV": {"ωB97M-V": 9.98, "PBE0-D3(BJ)": 9.78, "r²SCAN-D4": 9.9, "B2GP-PLYP-D3(BJ)": 9.88, "CCSD(T)": 9.87}, "agreement": "They agree on its sign, and span 0.20 eV (2% of ωB97M-V's).", "of_which_eV": {"zero-point": -0.06, "spin–orbit": 0.12}}]}, {"parts": [{"species": "WF2", "name": "tungsten difluoride", "spins": {"WF2": "triplet", "WF2⁺": "quartet", "WF2⁻": "quartet"}, "in_ωB97M-V_eV": {"adiabatic ionisation energy": 8.76, "adiabatic electron affinity": 0.95}}, {"species": "NH2", "name": "amino radical", "spins": {"NH2": "doublet", "NH2⁺": "triplet", "NH2⁻": "singlet"}, "in_ωB97M-V_eV": {"adiabatic ionisation energy": 11.11, "adiabatic electron affinity": 0.67}}], "thresholds": [{"bond dissociation energy at 0 K": "WF2(NH2) → WF2 + NH2", "eV": {"ωB97M-V": 3.73, "PBE0-D3(BJ)": 3.92, "r²SCAN-D4": 4.14, "B2GP-PLYP-D3(BJ)": 3.85, "CCSD(T)": 3.79}, "agreement": "They agree on its sign, and span 0.41 eV (11% of ωB97M-V's).", "of_which_eV": {"zero-point": -0.18, "spin–orbit": -0.11}}, {"dissociative ionisation": "e⁻ + WF2(NH2) → WF2⁺ + NH2 + 2 e⁻", "eV": {"ωB97M-V": 12.48, "PBE0-D3(BJ)": 12.27, "r²SCAN-D4": 12.27, "B2GP-PLYP-D3(BJ)": 12.42, "CCSD(T)": 12.33}, "agreement": "They agree on its sign, and span 0.21 eV (2% of ωB97M-V's).", "of_which_eV": {"zero-point": -0.18, "spin–orbit": 0.13}, "dissociation_energy_of_WF2(NH2)⁺_into_these_in_ωB97M-V_eV": 4.63}, {"dissociative ionisation": "e⁻ + WF2(NH2) → WF2 + NH2⁺ + 2 e⁻", "eV": {"ωB97M-V": 14.83, "PBE0-D3(BJ)": 15.01, "r²SCAN-D4": 15.23, "B2GP-PLYP-D3(BJ)": 14.93, "CCSD(T)": 14.92}, "agreement": "They agree on its sign, and span 0.40 eV (3% of ωB97M-V's).", "of_which_eV": {"zero-point": -0.24, "spin–orbit": -0.11}, "dissociation_energy_of_WF2(NH2)⁺_into_these_in_ωB97M-V_eV": 6.99}, {"dissociative attachment": "e⁻ + WF2(NH2) → WF2⁻ + NH2", "eV": {"ωB97M-V": 2.78, "PBE0-D3(BJ)": 2.85, "r²SCAN-D4": 3.07, "B2GP-PLYP-D3(BJ)": 2.89, "CCSD(T)": 2.72}, "agreement": "They agree on its sign, and span 0.35 eV (13% of ωB97M-V's).", "of_which_eV": {"zero-point": -0.2, "spin–orbit": 0.12}, "dissociation_energy_of_WF2(NH2)⁻_into_these_in_ωB97M-V_eV": 3.48}, {"dissociative attachment": "e⁻ + WF2(NH2) → WF2 + NH2⁻", "eV": {"ωB97M-V": 3.06, "PBE0-D3(BJ)": 3.38, "r²SCAN-D4": 3.61, "B2GP-PLYP-D3(BJ)": 3.2, "CCSD(T)": 3.07}, "agreement": "They agree on its sign, and span 0.55 eV (18% of ωB97M-V's).", "of_which_eV": {"zero-point": -0.19, "spin–orbit": -0.11}, "dissociation_energy_of_WF2(NH2)⁻_into_these_in_ωB97M-V_eV": 3.76}, {"ion pair": "e⁻ + WF2(NH2) → WF2⁺ + NH2⁻ + e⁻", "eV": {"ωB97M-V": 11.81, "PBE0-D3(BJ)": 11.73, "r²SCAN-D4": 11.73, "B2GP-PLYP-D3(BJ)": 11.77, "CCSD(T)": 11.61}, "agreement": "They agree on its sign, and span 0.20 eV (2% of ωB97M-V's).", "of_which_eV": {"zero-point": -0.19, "spin–orbit": 0.13}}]}], "notes": ["In ωB97M-V the lowest dissociative ionisation here is e⁻ + WF2(NH2) → WF2⁺ + NH2 + 2 e⁻, at 12.48 eV. It's the lowest in the other methods too.", "In ωB97M-V the lowest dissociative attachment here is e⁻ + WF2(NH2) → WF(NH2) + F⁻, at 2.36 eV. It's the lowest in the other methods too."]}, "structures": [{"species": "WF2(NH2)", "spin": "doublet", "⟨S²⟩_in_ωB97M-V": 0.75, "spins_relaxed": ["doublet", "quartet"], "electronic_energies_of_other_low_spins_over_this_one_eV": {"quartet": {"ωB97M-V": 0.04, "PBE0-D3(BJ)": -0.15, "r²SCAN-D4": -0.04, "B2GP-PLYP-D3(BJ)": 0.02}}, "starts_relaxed": {"by the learned potential": 50, "by DFT": 10}, "in_ωB97X-D3(BJ)": {"parts": [{"part": "W", "count": 1, "Hirshfeld_charge_e": 0.44, "Hirshfeld_spin": 0.91}, {"part": "F", "count": 2, "distances_Å": {"W–F": 1.839}, "Hirshfeld_charge_e": -0.2, "Hirshfeld_spin": 0.01}, {"part": "NH2", "count": 1, "distances_Å": {"W–N": 1.897}, "Hirshfeld_charge_e": -0.05, "Hirshfeld_spin": 0.07}], "angles_degrees": {"F–W–F": [137], "F–W–N": [111]}, "zero_point_energy_eV": 0.805, "harmonic_wavenumbers_cm⁻¹": "146 174 193 412 545 643 693 700 756 1545 3541 3634", "atoms_Å": "W 0.000 0.000 0.000; F 0.471 -1.763 0.232; F -0.266 1.158 -1.405; N -0.293 0.859 1.666; H 0.430 1.341 2.184; H -1.190 0.884 2.136"}}, {"species": "WF2(NH2)⁺", "spin": "triplet", "⟨S²⟩_in_ωB97M-V": 2.01, "spins_relaxed": ["singlet", "triplet"], "electronic_energies_of_other_low_spins_over_this_one_eV": {"singlet": {"ωB97M-V": -0.02, "PBE0-D3(BJ)": 0.12, "r²SCAN-D4": 0.03, "B2GP-PLYP-D3(BJ)": 0.07, "note": "This is a mixture of spins (⟨S²⟩ is 0.34 in ωB97M-V), so the pure singlet's gap may differ much."}}, "starts_relaxed": {"by the learned potential": 44, "by DFT": 14}, "in_ωB97X-D3(BJ)": {"parts": [{"part": "W", "count": 1, "Hirshfeld_charge_e": 1.09, "Hirshfeld_spin": 1.89}, {"part": "F", "count": 2, "distances_Å": {"W–F": 1.81}, "Hirshfeld_charge_e": -0.11, "Hirshfeld_spin": 0.02}, {"part": "NH2", "count": 1, "distances_Å": {"W–N": 1.869}, "Hirshfeld_charge_e": 0.13, "Hirshfeld_spin": 0.08}], "angles_degrees": {"F–W–F": [139], "F–W–N": [110]}, "zero_point_energy_eV": 0.815, "harmonic_wavenumbers_cm⁻¹": "55 190 209 317 663 727 763 764 818 1577 3489 3576", "atoms_Å": "W 0.000 0.000 0.000; F 0.463 -1.685 0.473; F -0.222 0.995 -1.496; N -0.304 1.042 1.521; H 0.415 1.580 2.001; H -1.210 1.148 1.974"}}, {"species": "WF2(NH2)⁻", "spin": "triplet", "⟨S²⟩_in_ωB97M-V": 2.05, "spins_relaxed": ["singlet", "triplet", "quintet"], "electronic_energies_of_other_low_spins_over_this_one_eV": {"singlet": {"ωB97M-V": 0.24, "PBE0-D3(BJ)": 0.24, "r²SCAN-D4": 0.2, "B2GP-PLYP-D3(BJ)": 0.2, "note": "This is a mixture of spins (⟨S²⟩ is 0.61 in ωB97M-V), so the pure singlet's gap may differ much."}}, "starts_relaxed": {"by the learned potential": 66, "by DFT": 22}, "in_ωB97X-D3(BJ)": {"parts": [{"part": "W", "count": 1, "Hirshfeld_charge_e": -0.09, "Hirshfeld_spin": 1.82}, {"part": "F", "count": 2, "distances_Å": {"W–F": 1.924}, "Hirshfeld_charge_e": -0.32, "Hirshfeld_spin": 0.06}, {"part": "NH2", "count": 1, "distances_Å": {"W–N": 1.952}, "Hirshfeld_charge_e": -0.26, "Hirshfeld_spin": 0.06}], "angles_degrees": {"F–W–F": [118], "F–W–N": [121]}, "zero_point_energy_eV": 0.764, "harmonic_wavenumbers_cm⁻¹": "128 140 156 384 438 585 586 587 662 1520 3524 3607", "atoms_Å": "W 0.000 0.000 0.000; F 0.518 -1.851 -0.072; F -0.210 0.949 -1.661; N -0.298 0.891 1.711; H 0.424 1.378 2.227; H -1.191 0.918 2.187"}}], "notes_on_the_results": {"doubts": ["The methods disagree on the spin of WF2(NH2): the quartet is lower in PBE0-D3(BJ) and r²SCAN-D4, by up to 0.15 eV. The relaxed WF2(NH2) is taken as the doublet in every method.", "The methods disagree on the spin of WF2(NH2)⁺: the singlet is lower in ωB97M-V, by up to 0.02 eV. The relaxed WF2(NH2)⁺ is taken as the triplet in every method.", "In the reference determinant of B2GP-PLYP-D3(BJ), WF2(NH2)⁻ is a mixture of spins (⟨S²⟩ is 2.20, against 2.00 for a pure triplet), which makes B2GP-PLYP-D3(BJ) less sure.", "The methods disagree on the spin of WF(NH2): the quintet is lower in PBE0-D3(BJ) and r²SCAN-D4, by up to 0.37 eV. The relaxed WF(NH2) is taken as the triplet in every method.", "The methods disagree on the spin of WF(NH2): the singlet is lower in r²SCAN-D4, by up to 0.10 eV. The relaxed WF(NH2) is taken as the triplet in every method.", "The methods disagree on the spin of WF2: the singlet is lower in r²SCAN-D4, by up to 0.13 eV. The relaxed WF2 is taken as the triplet in every method.", "The methods disagree on the spin of WF2: the quintet is lower in r²SCAN-D4, by up to 0.09 eV. The relaxed WF2 is taken as the triplet in every method.", "The methods disagree on the spin of WF2⁻: the doublet is lower in r²SCAN-D4, by up to 0.04 eV. The relaxed WF2⁻ is taken as the quartet in every method.", "In the reference determinant of B2GP-PLYP-D3(BJ), WF2(NH2)⁻ at the neutral's structure is a mixture of spins (⟨S²⟩ is 2.32, against 2.00 for a pure triplet), which makes B2GP-PLYP-D3(BJ) less sure."]}, "run_times": ["search over shapes, conformers and spins, with the learned potential OrbMol-v2, 2 runs (5 to 6 atoms): 21 to 34 s each on 4 vCPUs (AMD EPYC).", "ωB97X-D3(BJ) relaxations of a neutral species, with its vibrations, and its single points in four functionals and with spin–orbit coupling, and its ions at that structure, its Hartree–Fock orbitals and its dipole in small fields, in PySCF, 5 runs (1 to 6 atoms): 14 to 1,309 s each on 4 vCPUs (AMD EPYC).", "CCSD(T) in a quadruple-zeta basis, in PySCF, 6 runs (6 atoms): 285 to 718 s each on 16 vCPUs (AMD EPYC, Intel Xeon).", "search over the ions' shapes, conformers and spins, with the learned potential OrbMol-v2, 4 runs (3 to 6 atoms): 16 to 34 s each on 4 vCPUs (AMD EPYC, Intel Xeon).", "ωB97X-D3(BJ) relaxations of a cation, with its vibrations, and its single points in four functionals and with spin–orbit coupling, in PySCF, 5 runs (1 to 6 atoms): 10 to 984 s each on 4 vCPUs (AMD EPYC).", "ωB97X-D3(BJ) relaxations of an anion, with its vibrations, and its single points in four functionals and with spin–orbit coupling, in PySCF, 5 runs (1 to 6 atoms): 13 to 1,862 s each on 4 vCPUs (AMD EPYC).", "CCSD(T) in a quadruple-zeta basis, in PySCF, 12 runs (3 to 5 atoms): 111 to 476 s each on 8 vCPUs (AMD EPYC, Intel Xeon).", "CCSD(T) in a quadruple-zeta basis, in PySCF, 6 runs (1 to 3 atoms): 7 to 10 s each on 4 vCPUs (AMD EPYC)."]}